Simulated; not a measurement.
{"formula": "Cs3La(N3)6", "space_group": "P-1", "property": "Bader charges", "method": {"name": "r²SCAN, with Bader's analysis of the density", "program": "our DFT code", "known_error": "In our tests on over 100 crystals, our DFT code's and VASP's mean charges of an element differed by 0.01 e in the median, and by about 0.3 e at most, in perchlorates, where our DFT code's match a calculation with all the electrons."}, "notes": ["Sites are numbered by element in the order of the structure's list, and are given only where an element's atoms differ by 0.05 e or more.", "A Bader charge is not an oxidation state: in a salt it's usually smaller, and in an alloy it also counts how the atoms share the space.", "Our own script averages the atoms' charges, and gives any maximum of the density on a bond between two like atoms of a non-metal or metalloid to those atoms.", "The remaining notes are on the crystal's structure and ground state.", "r²SCAN makes azides too stable beside N₂. So an azide can seem stable though the real one would release energy by giving off N₂.", "The gap in r²SCAN is typically 20 to 30% too narrow, by our tests."], "structure": {"cell": {"a": 9.359, "b": 9.446, "c": 10.17, "alpha": 99.76, "beta": 110, "gamma": 102.03}, "sites": [["Cs", "2i", 0.186, 0.4104, 0.1666], ["Cs", "2i", 0.2315, 0.9661, 0.3871], ["Cs", "2i", 0.2756, 0.5987, 0.6345], ["La", "2i", 0.318, 0.1094, 0.8789], ["N", "1a", 0, 0, 0], ["N", "1e", 0.5, 0.5, 0], ["N", "2i", 0.0029, 0.8202, 0.6167], ["N", "2i", 0.0154, 0.6055, 0.323], ["N", "2i", 0.0563, 0.3335, 0.7552], ["N", "2i", 0.0523, 0.9744, 0.9119], ["N", "2i", 0.1069, 0.2795, 0.4068], ["N", "2i", 0.1133, 0.9228, 0.6396], ["N", "2i", 0.1237, 0.269, 0.8338], ["N", "2i", 0.1991, 0.7056, 0.0365], ["N", "2i", 0.28, 0.7821, 0.9968], ["N", "2i", 0.3646, 0.8606, 0.9566], ["N", "2i", 0.3597, 0.1474, 0.1629], ["N", "2i", 0.3882, 0.2685, 0.7141], ["N", "2i", 0.4475, 0.0838, 0.2206], ["N", "2i", 0.4651, 0.9796, 0.7208], ["N", "2i", 0.4584, 0.7121, 0.4265], ["N", "2i", 0.4661, 0.2779, 0.6444], ["N", "2i", 0.4764, 0.3914, 0.0397]], "relaxed_in": "r²SCAN", "starting_structure": "a measured one from the Crystallography Open Database"}, "values": {"mean_charges_e": {"Cs": 0.9, "La": 2.23, "N": -0.27}, "charges_of_unlike_sites_e": {"N1": -0.23, "N2": -0.21, "N3": -0.24, "N4": -0.24, "N5": -0.25, "N6": -0.29, "N7": -0.2, "N8": -0.38, "N9": -0.35, "N10": -0.16, "N11": -0.23, "N12": -0.43, "N13": -0.28, "N14": -0.34, "N15": -0.26, "N16": -0.28, "N17": -0.25, "N18": -0.25, "N19": -0.3}, "mean_basin_volumes_Å3": {"Cs": 36.4, "La": 18.7, "N": 14.8}}, "ground_state": {"method": "r²SCAN", "program": "our DFT code", "energy_above_hull_meV_per_atom": 90, "magnetic_order": "none"}, "run_times": {"this_property": ["Our DFT code, r²SCAN single point with Bader charges (44 atoms, 48 k-points): 39 s on 16 vCPUs (AMD EPYC)."]}}